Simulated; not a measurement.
{"formula": "WMo3", "space_group": "C2/m", "property": "surface energy and work function", "of": {"face": "(1 0 0)", "termination": "WMo3, with WMo3 at 2.23 Å beneath it as cut"}, "method": {"name": "r²SCAN on a slab", "program": "dft", "known_error": "In our r²SCAN tests, work functions were 0.2 eV too low on average and up to 0.7 (37 faces of 16 crystals), and five elements' mean surface energies within 21% of measurement; compounds' are untested."}, "notes": ["The surface stress is rough: in our test on one face of a metal, it went from 0.8 to 1.9 N/m with the mesh and the thickness.", "The cut breaks 32.0 Mo–Mo (2.73 to 3.16 Å), 21.3 W–Mo (2.73 to 3.15 Å) and 3.6 W–W (3.16 Å) bonds per nm², for the two new faces together.", "The slab is bare and stoichiometric. A learned potential (PET-OMat) chose its cut and starting positions, from which r²SCAN relaxed it. A reconstruction may have been missed, and no other thickness was tried.", "The values leave out spin–orbit coupling."], "structure": {"cell": {"a": 18.405, "b": 3.154, "c": 8.926, "beta": 104.04}, "sites": [["W", "4i", 0.0624, 0, 0.1563], ["W", "4i", 0.3126, 0, 0.2813], ["Mo", "4i", 0.0624, 0, 0.656], ["Mo", "4i", 0.1875, 0, 0.4687], ["Mo", "4i", 0.1876, 0, 0.9688], ["Mo", "4i", 0.3124, 0, 0.7812], ["Mo", "4i", 0.4374, 0, 0.0937], ["Mo", "4i", 0.4375, 0, 0.5937]], "relaxed_in": "r²SCAN", "starting_structure": "a guess, made by putting other elements into another crystal's structure, and relaxing or resizing it with learned potentials", "slab": {"atoms": 32, "thickness_A": 17.9, "surface_cell": {"a": 3.15, "b": 8.93, "gamma": 90.0}}}, "values": {"surface_energy_J_per_m2": 3.15, "work_function_eV": 4.64, "tensile_surface_stress_averaged_over_directions_N_per_m": 3.6, "outer_atoms_move_out_from_slab_middle_A": {"Mo": -0.08, "W": -0.09}}, "ground_state": {"method": "r²SCAN", "program": "dft", "energy_above_hull_meV_per_atom": 2, "magnetic_order": "none"}, "run_times": {"this_property": ["The learned potential PET-OMat, first guess at the structure, which DFT may not use (16 atoms): 8 s on 4 vCPUs (AMD EPYC).", "The learned potential PET-OMat, screening and relaxations of candidate slabs, 3 runs (at most 112 atoms): from 46 s (1 face) to 5.8 min (17 faces) on 16 vCPUs (AMD EPYC), summing to 8.6 min.", "r²SCAN relaxation in a fixed cell, 3 runs (32 atoms, cell with vacuum, 5 steps): from 66 s (60 k-points) to 92 s (48 k-points) on 16 vCPUs (Intel Xeon), summing to 3.8 min.", "r²SCAN single point, 6 runs: from 39 s (32 atoms, 90 k-points, cell with vacuum) to 72 s (16 atoms, 1,008 k-points) on 16 vCPUs, summing to 5.1 min.", "Together these used 4.7 vCPU-hours.", "These runs were for 3 cuts of its faces together."]}}